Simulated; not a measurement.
{"formula": "Pr2Fe2O3S2", "space_group": "I4/mmm", "property": "infrared spectrum", "method": {"name": "r²SCAN, from the harmonic vibrations at Γ and the Born charges, with those charges from Berry phases, and with the electronic permittivity in HSE06", "program": "our DFT code", "known_error": "In our tests of r²SCAN on 200 measured infrared and Raman lines of 41 crystals, half of the frequencies were within 1.6% and nine in ten within 7%, soft ones worst, but no intensity was compared with a measurement; none of those tests used our PAW files with 4f in the core or was on a magnet."}, "notes": ["In our tests HSE06's electronic permittivity was 5% below the measured one in MnO, and 7 to 25% below PBEsol+U's in four oxides.", "By symmetry, the optical modes are 2A1g + B1g + 3Eg, seen in Raman spectra alone; 4A2u + 5Eu, seen in infrared spectra alone; and B2u, seen in neither.", "Only a few kinds of bond are examined in naming a mode's motion, so it may also stretch others.", "The magnetic order has less symmetry than the atoms, and the modes are averaged over its domains, so any splitting that it causes is left out.", "The lines are at their harmonic, transverse frequencies. Stability away from Γ wasn't calculated. Intensities are areas, averaged over directions and for a mole of the formula as it's written. A relative one has the largest as 100, and is null where symmetry forbids the line. Brackets give the direction of the field that is absorbed. Only the main shares of the kinetic energy are given.", "The remaining notes are on the crystal's structure and ground state.", "Pr is calculated as trivalent, with its 4f electrons held in the core, so their moment and levels are left out. Its PAW file is pslibrary's, regenerated with an added f projector that was set by agreement with VASP.", "Pr's filled 4f level can really lie above the anions' bands, and narrow the gap greatly.", "r²SCAN can choose the wrong magnetic order, or give one to a crystal that really has none.", "r²SCAN puts the magnetic metals Cr, Fe and Co too low in energy beside many of their compounds, so this crystal's energy above the hull may be too high."], "caution": "The crystal's structure or ground state is in some doubt; see the notes after the results.", "structure": {"cell": {"a": 4.009, "c": 17.925}, "sites": [["Pr", "4e", 0, 0, 0.1815], ["Fe", "4c", 0, 0.5, 0], ["O", "2a", 0, 0, 0], ["O", "4d", 0, 0.5, 0.25], ["S", "4e", 0, 0, 0.4069]], "relaxed_in": "r²SCAN", "starting_structure": "a calculated one from the Materials Project"}, "values": {"infrared_active_lines": 9, "strongest_line_cm-1": 356, "its_intensity_km_per_mol": 2364, "total_intensity_km_per_mol": 7331, "highest_polar_longitudinal_frequency_cm-1": 567, "lines": [{"frequency_cm-1": 65, "symmetry": "Eu (⊥ c)", "relative_intensity": 0, "raman_active": false, "kinetic_energy": "Fe 53%, Pr 33%"}, {"frequency_cm-1": 70, "symmetry": "A2u (∥ c)", "relative_intensity": 7, "raman_active": false, "kinetic_energy": "Pr 34%, Fe 28%, O 26%"}, {"frequency_cm-1": 82, "symmetry": "B2u", "relative_intensity": null, "raman_active": false, "kinetic_energy": "Fe 100%"}, {"frequency_cm-1": 121, "symmetry": "Eg", "relative_intensity": null, "raman_active": true, "kinetic_energy": "Pr 99%"}, {"frequency_cm-1": 139, "symmetry": "Eu (⊥ c)", "relative_intensity": 52, "raman_active": false, "kinetic_energy": "Fe 67%, S 24%"}, {"frequency_cm-1": 176, "symmetry": "Eg", "relative_intensity": null, "raman_active": true, "kinetic_energy": "S 100%"}, {"frequency_cm-1": 193, "symmetry": "A1g", "relative_intensity": null, "raman_active": true, "kinetic_energy": "Pr 96%"}, {"frequency_cm-1": 197, "symmetry": "Eu (⊥ c)", "relative_intensity": 25, "raman_active": false, "kinetic_energy": "S 52%, Fe 46%"}, {"frequency_cm-1": 209, "symmetry": "A2u (∥ c)", "relative_intensity": 25, "raman_active": false, "kinetic_energy": "S 48%, Fe 43%"}, {"frequency_cm-1": 247, "symmetry": "A2u (∥ c)", "relative_intensity": 0, "raman_active": false, "kinetic_energy": "O 67%, S 23%"}, {"frequency_cm-1": 285, "symmetry": "A1g", "relative_intensity": null, "raman_active": true, "kinetic_energy": "S 96%"}, {"frequency_cm-1": 356, "symmetry": "Eu (⊥ c)", "relative_intensity": 100, "raman_active": false, "kinetic_energy": "O 91%"}, {"frequency_cm-1": 357, "symmetry": "B1g", "relative_intensity": null, "raman_active": true, "kinetic_energy": "O 100%"}, {"frequency_cm-1": 477, "symmetry": "Eu (⊥ c)", "relative_intensity": 60, "raman_active": false, "kinetic_energy": "O 85%", "motion": "stretches Fe–O"}, {"frequency_cm-1": 490, "symmetry": "A2u (∥ c)", "relative_intensity": 41, "raman_active": false, "kinetic_energy": "O 89%"}, {"frequency_cm-1": 492, "symmetry": "Eg", "relative_intensity": null, "raman_active": true, "kinetic_energy": "O 99%"}]}, "ground_state": {"method": "r²SCAN", "program": "our DFT code", "energy_above_hull_meV_per_atom": 55, "magnetic_order_without_4f_moments": "antiferromagnetic"}, "notes_on_the_results": {"notes": ["The Born charges, as means over directions and each element's atoms, are 4.40 for Pr, 2.24 for Fe, −2.96 for O and −2.19 for S. A line's dipole needn't follow from the mean Born charges, since their principal values run from 1.14 to 3.14 for Fe and from −3.69 to −1.25 for O.", "The remaining notes are on the crystal's structure and ground state.", "Without a U, the gap in r²SCAN of a compound with moments on an open d shell can be several times too narrow."]}, "run_times": {"this_property": ["Our DFT code, r²SCAN finite-difference Γ-point phonons with their ground state (36 atoms, 75 k-points, spin-polarised): 1.9 h on 16 vCPUs (Intel Xeon).", "Our DFT code, r²SCAN single point with Berry-phase polarisation, 35 runs (36 atoms, 100 k-points, spin-polarised): 70 s to 7.0 min each on 16 vCPUs (Intel Xeon), summing to 2.5 h.", "Our DFT code, HSE06 single point (36 atoms, 18 k-points, spin-polarised): 29 min on 16 vCPUs (Intel Xeon).", "Our DFT code, HSE06 DFPT permittivity and Born charges with their ground state (36 atoms, 18 k-points, spin-polarised): 59 min on 32 vCPUs (Intel Xeon).", "Together these used 110 vCPU-hours."]}}